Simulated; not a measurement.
{"formula": "MnCr2Se3S", "space_group": "Cm", "property": "Bader charges", "method": {"name": "r²SCAN, with Bader's analysis of the density", "program": "our DFT code", "known_error": "In our tests on over 100 crystals, our DFT code's and VASP's mean charges of an element differed by 0.01 e in the median, and by about 0.3 e at most, in perchlorates, where our DFT code's match a calculation with all the electrons."}, "notes": ["Sites are numbered by element in the order of the structure's list, and are given only where an element's atoms differ by 0.05 e or more.", "A Bader charge is not an oxidation state: in a salt it's usually smaller, and in an alloy it also counts how the atoms share the space.", "Our own script averages the atoms' charges, and gives any maximum of the density on a bond between two like atoms of a non-metal or metalloid to those atoms.", "The remaining notes are on the crystal's structure and ground state.", "r²SCAN can choose the wrong magnetic order, or give one to a crystal that really has none."], "caution": "The crystal's structure or ground state is in some doubt; see the notes after the results.", "structure": {"cell": {"a": 13.469, "b": 3.651, "c": 6.307, "beta": 116.4}, "sites": [["Mn", "2a", 0, 0, 0], ["Cr", "2a", 0.2494, 0, 0.2541], ["Cr", "2a", 0.735, 0, 0.7711], ["Se", "2a", 0.3581, 0, 0.7086], ["Se", "2a", 0.6286, 0, 0.3158], ["Se", "2a", 0.865, 0, 0.2079], ["S", "2a", 0.1357, 0, 0.8337]], "relaxed_in": "r²SCAN", "starting_structure": "a calculated one from the Materials Project"}, "values": {"mean_charges_e": {"Mn": 1.2, "Cr": 1.29, "Se": -0.92, "S": -1.02}, "charges_of_unlike_sites_e": {"Se1": -0.96, "Se2": -0.98, "Se3": -0.83}, "mean_basin_volumes_Å3": {"Mn": 11.9, "Cr": 10.4, "Se": 27.1, "S": 25.0}}, "ground_state": {"method": "r²SCAN", "program": "our DFT code", "energy_above_hull_meV_per_atom": 30, "magnetic_order": "antiferromagnetic"}, "notes_on_the_results": {"notes": ["The remaining notes are on the crystal's structure and ground state.", "Without a U, the gap in r²SCAN of a compound with moments on an open d shell can be several times too narrow."]}, "run_times": {"this_property": ["Our DFT code, r²SCAN single point with Bader charges (14 atoms, 180 k-points, spin-polarised): 76 s on 16 vCPUs (AMD EPYC)."]}}